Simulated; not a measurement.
{"formula": "CaMgPdGe2", "space_group": "I-4m2", "property": "plasma frequency and Fermi velocity", "method": {"name": "r²SCAN", "program": "The DFT code and BoltzTraP2 26.3.1", "known_error": "In our tests on 28 metals, its plasma frequencies missed the measured ones by 13% in the median and were mostly too high, most of all in the magnets Fe and FeSn, at 1.7 and 2.6 times the measured."}, "notes": ["BoltzTraP2 interpolated the bands from 187 irreducible k-points. The sums over the Fermi surface are at 300 K, without spin–orbit coupling. The plasma frequency is Drude's, unscreened. All electrons are taken to have one mean free path λ, which isn't calculated. Correlations that make electrons heavier are left out."], "structure": {"cell": {"a": 4.17, "c": 11.229}, "sites": [["Ca", "2a", 0, 0, 0], ["Mg", "2c", 0, 0.5, 0.25], ["Pd", "2d", 0, 0.5, 0.75], ["Ge", "4e", 0, 0, 0.392]], "relaxed_in": "r²SCAN", "starting_structure": "a calculated one from the Alexandria database"}, "values": {"plasma_frequency_eV": 4.4, "rms_fermi_velocity_1e5_m_per_s": 7.42, "resistivity_times_mean_free_path_1e-16_ohm_m2": 19.5, "lowest_plasma_frequency_eV": 4.08, "highest_plasma_frequency_eV": 4.55, "resistivity_times_mean_free_path_along_best_axis_1e-16_ohm_m2": 18.5, "resistivity_times_mean_free_path_along_worst_axis_1e-16_ohm_m2": 21.8}, "ground_state": {"method": "r²SCAN", "program": "dft", "energy_above_hull_meV_per_atom": 12, "magnetic_order": "none"}, "notes_on_the_results": {"notes": ["The plasma frequency is 4.55 eV in the ab plane and 4.08 along c, with a root mean square of 4.40. On their own k-mesh, these sums have 0.26 states per eV and atom at the Fermi level.", "The resistivity times λ is 18.5 × 10⁻¹⁶ Ω m² in the ab plane and 21.8 along c, with a harmonic mean of 19.5."]}, "run_times": {"this_property": ["r²SCAN single point with band energies, 3 runs (5 atoms, 512 k-points): from 20 s (bands at 187 k-points) to 31 s (bands at 320 k-points) on 4 vCPUs (AMD EPYC), summing to 72 s.", "BoltzTraP2, band interpolation and Boltzmann transport, 2 runs (5 atoms, 4 bands): 7 s (187 irreducible k-points) and 8 s (89 irreducible k-points) on 4 vCPUs (Intel Xeon).", "Together these used 5.8 vCPU-minutes."]}}